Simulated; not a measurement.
{"formula": "LiNbO3", "space_group": "R3c", "property": "a dopant's or impurity's charge states, levels and formation energy", "of": {"defect": "Zr on Li's site"}, "series": ["Guests on Li's site in LiNbO3 (R3c)", "Zr on Li's site in different crystals"], "results": {"r²SCAN": {"method": {"name": "r²SCAN supercell at one k-point, searched from several starting structures in PBEsol, corrected for its size, and set against HSE06's band edges, with the energies of the states that are stable or nearly so from a larger supercell of 190 atoms", "program": "VASP 6.6.1 for the supercells and the alignment of the band edges, and our DFT code for the host's permittivities, gap in HSE06 and competing phases, with our own scripts for the search, the relaxations and the size correction", "known_error": "As it's run here, against 33 measured levels of 4d and 5d metals on a site (21 in Si or Ge), this method was 0.18 eV off on average, or 14% of the gap (35% at worst), and mostly too high, where guessing mid-gap is 26% off. Any that it didn't find in the gap (5) count as at its edge. That passed our mark. The tests of the method as it's run here weren't blind: the calculation, and our rules for which values count, were refined after results on those cases had been seen, though nothing was fitted to them. Formation energies were checked only for 8 interstitial 3d metals in Si, and were 0.43 eV (16%) from measured ones on average, and mostly too low.", "formation_energies": "They are VASP's, all lowered by 0.16 eV, which is our DFT code's difference from it on single points at a charge of +3, each with its own elements. That is because VASP's PAW files here are lighter."}, "values": {"host_band_gap_in_HSE06_eV": 5.03, "stable_charges": [3, 2], "further_charges_may_be_stable": true, "transition_levels": [{"charges": "+3/+2", "above_valence_band_eV": null, "below_conduction_band_eV": null}], "formation_energy_with_fermi_level_at_valence_band_top_eV": {"+3": -10.92, "+2": null}, "formation_energy_with_fermi_level_in_mid_gap_eV": -3.37, "growth_for_these_energies": {"favours_the_defect": "most", "chemical_potentials_from_elements_at_0_K_eV": {"Zr": -4.13, "Li": -2.02}, "in_equilibrium_with": ["solid LiNbO₂ from the Materials Project", "solid LiNb₃O₈ from the Materials Project", "solid ZrO₂ from the Materials Project"]}, "unpaired_electrons": {"+3": 0, "+2": 1}}, "bader_charges": {"method": "Bader's partition of r²SCAN's density in our DFT code, on VASP's structures and spins, in units of e. They are usually much smaller than formal charges.", "by_the_cell's_charge": {"+3": {"guest": 2.67, "atom_that_it_replaces": 0.91, "nearest_neighbours": [{"element": "O", "count": 6, "mean_charge": -1.3, "in_the_perfect_crystal": -1.26}]}}}, "second_code": {"method": "Our DFT code repeated the stable states in r²SCAN as single points on VASP's structures and spins, with its own PAW files and its own energies of the elements. It then searched each for a lower electronic state, with the spin free and the atoms held. The structures, the band edges, any change in a larger supercell and any hydrogen-like estimate are taken from the first calculation, so those aren't checked. For a localised carrier only the closed shell at its structure was repeated, since its energy is taken from that.", "formation_energy_from_the_elements_in_mid_gap": {"VASP_eV": -5.33, "dft_eV": -5.49, "difference_as_percent": -2.9}, "search_by_charge": {"+3": "It found no state more than 0.05 eV lower."}}}, "HSE06": {"method": {"name": "HSE06 supercell at one k-point, with the atoms relaxed from where r²SCAN left them after a search in PBEsol, and corrected for its size, with r²SCAN's changes of energy in a larger supercell of 190 atoms", "program": "Our DFT code, after the semilocal runs in VASP 6.6.1, with our own scripts for the search, the relaxations and the size correction", "known_error": "As it's run here, against 33 measured levels of 4d and 5d metals on a site (21 in Si or Ge), this method was 0.12 eV off on average, or 10% of the gap (32% at worst), and mostly too high, where guessing mid-gap is 26% off. Any that it didn't find in the gap (6) count as at its edge. That passed our mark. The tests of the method as it's run here weren't blind: the calculation, and our rules for which values count, were refined after results on those cases had been seen, though nothing was fitted to them."}, "values": {"host_band_gap_eV": 5.13, "stable_charges": null, "transition_levels": [{"charges": "+3/+2", "above_valence_band_eV": 4.37, "below_conduction_band_eV": 0.76}, {"charges": "+2/+1", "above_valence_band_eV": null, "below_conduction_band_eV": null}, {"charges": "+1/0", "above_valence_band_eV": null, "below_conduction_band_eV": null}], "capture_of_a_carrier": {"charge_before": 2, "captures": "hole", "zero_phonon_line_eV": 4.37, "relaxation_energy_eV": 0.58, "mean_phonon_energy_meV": 87, "huang_rhys_factor": 6.8, "classical_barrier_to_nonradiative_capture_eV": 6.15, "emission_peak_if_radiative_eV": 3.79, "emission_width_at_300_K_eV": 0.55}}}, "DD-RSH-CAM": {"method": {"name": "DD-RSH-CAM supercell at one k-point, with the atoms relaxed from where r²SCAN left them after a search in PBEsol, and corrected for its size, with r²SCAN's changes of energy in a larger supercell of 190 atoms", "program": "Our DFT code, after the semilocal runs in VASP 6.6.1, with our own scripts for the search, the relaxations and the size correction", "known_error": "As it's run here, against 31 measured levels of 4d and 5d metals on a site (21 in Si or Ge), this method was 0.17 eV off on average, or 13% of the gap (32% at worst), and mostly too high, where guessing mid-gap is 25% off. Any that it didn't find in the gap (6) count as at its edge. That passed our mark. It gave no value for 2 more. The tests of the method as it's run here weren't blind: the calculation, and our rules for which values count, were refined after results on those cases had been seen, though nothing was fitted to them."}, "values": {"host_band_gap_eV": 6.19, "stable_charges": null, "transition_levels": [{"charges": "+3/+2", "above_valence_band_eV": 5.01, "below_conduction_band_eV": 1.18}, {"charges": "+2/+1", "above_valence_band_eV": null, "below_conduction_band_eV": null}, {"charges": "+1/0", "above_valence_band_eV": null, "below_conduction_band_eV": null}], "capture_of_a_carrier": {"charge_before": 2, "captures": "hole", "zero_phonon_line_eV": 5.01, "relaxation_energy_eV": 0.8, "mean_phonon_energy_meV": 96, "huang_rhys_factor": 8.3, "classical_barrier_to_nonradiative_capture_eV": 5.52, "emission_peak_if_radiative_eV": 4.21, "emission_width_at_300_K_eV": 0.67}}}}, "agreement": "This defect has no settled list of stable charges in HSE06 or DD-RSH-CAM, so the functionals aren't compared on those, or on whether it has donor or acceptor levels. The one level that can be compared is (+3/+2): HSE06 and DD-RSH-CAM put it 85% and 81% of the way up their gaps, and differ by 4% of the gap. Levels that aren't settled in r²SCAN, HSE06 and DD-RSH-CAM are left out of this comparison, and may differ more. These results aren't independent: the hybrids start from r²SCAN's structures and spins, or from each other's, and try no other charge, and r²SCAN takes HSE06's band edges.", "formation_energy_from_the_elements_in_mid_gap": {"about": "The guest comes from its element at 0 K, and any atom that it replaces returns to its own, so no compound limits their chemical potentials. The Fermi level is in the middle of HSE06's gap, and each method has its own lowest charge there. The elements have r²SCAN's structures and magnetic orders in each method, but for weak moments and moves worth under 0.05 eV, and any change that r²SCAN found in a larger supercell is added in each. Unless it's noted otherwise, the r²SCAN and rev-vdW-DF2 values are VASP's, shifted by our DFT code's difference from it on single points in r²SCAN. The HSE06 value comes from the same code and supercells as its levels, with no dispersion forces. The rev-vdW-DF2 value comes from single points in VASP on r²SCAN's structures and spins, at each charge within 0.5 eV of the lowest in r²SCAN. HSE06's and rev-vdW-DF2's formation energies haven't been checked against measurements. HSE06's value rests on elemental Zr, and a hybrid is poorly suited to a metal with partly filled d bands.", "r²SCAN": {"program": "VASP, shifted towards our DFT code", "charge": 3, "energy_eV": -5.49}, "HSE06": {"program": "our DFT code", "charge": 3, "energy_eV": -5.51, "by_charge_with_fermi_level_at_valence_band_top_eV": {"+3": -13.2, "+2": -8.83}}, "rev-vdW-DF2": {"program": "VASP, shifted towards our DFT code", "charge": 3, "energy_eV": -4.97}, "agreement": {"on_the_sign": "they agree", "spread_eV": 0.54, "spread_as_percent_of_the_mean_size": 10}}, "explaining_quantities": {"about": "These are for the first supercell, and the charges that came out stable, except those whose energy is only an estimate. Each functional relaxes from the last one's structure, and stops once it's predicted to gain under 8 meV more (16 in r²SCAN, after its first step), so distances may be a few hundredths of an Å off its own minimum, or still the last one's. One k-point can split bonds that should be equal, by as much as 6% for a soft centre in a narrow gap, and so a splitting of that size doesn't show a real distortion. A guest's move off its site may be false too. Orbitals are Kohn–Sham ones at the supercell's one k-point, which misses the band edges, and count from that functional's own valence-band top with no correction for the cell's charge, so they aren't transition levels. The nearest atoms needn't all be bonded.", "host_band_edges_on_r²SCAN's_structure_with_the_mean_potentials_aligned": {"r²SCAN": {"valence_band_top_eV": 0.0, "conduction_band_bottom_eV": 3.94}, "HSE06": {"valence_band_top_eV": -0.71, "conduction_band_bottom_eV": 4.32}}, "host_static_permittivity_in_r²SCAN_principal_values": [24.3, 39.6, 39.6], "r²SCAN": {"moments_and_shares": "within VASP's atomic spheres", "nearest_atoms_of_the_replaced_atom_Å": {"O": [2.03, 2.03, 2.03, 2.23, 2.23, 2.23]}, "by_charge": {"+3": {"nearest_atoms_Å": {"O": [2.03, 2.04, 2.04, 2.18, 2.19, 2.2]}, "guest_off_its_site_Å": 0.12, "largest_move_of_a_host_atom_Å": 0.17, "the_cell's_moment_μB": 0, "highest_filled_orbital": {"eV": -0.09, "percent_on_the_guest": 0}, "lowest_empty_orbital": {"eV": 3.71, "percent_on_the_guest": 1}}, "+2": {"is_settled": false, "nearest_atoms_Å": {"O": [2.02, 2.04, 2.04, 2.15, 2.16, 2.19]}, "guest_off_its_site_Å": 0.08, "largest_move_of_a_host_atom_Å": 0.2, "percent_of_the_trapped_carrier_on_the_guest": 0}}}, "HSE06": {"moments_and_shares": "Hirshfeld's and Voronoi's, in our DFT code", "nearest_atoms_of_the_replaced_atom_Å": {"O": [2.06, 2.06, 2.06, 2.24, 2.25, 2.25]}, "by_charge": {"+3": {"is_settled": false, "nearest_atoms_Å": {"O": [2.03, 2.04, 2.04, 2.16, 2.17, 2.18]}, "guest_off_its_site_Å": 0.08, "largest_move_of_a_host_atom_Å": 0.17, "the_cell's_moment_μB": 0, "highest_filled_orbital": {"eV": -0.08, "percent_on_the_guest": 0}, "lowest_empty_orbital": {"eV": 4.98, "percent_on_the_guest": 0}}, "+2": {"is_settled": false, "nearest_atoms_Å": {"O": [2.03, 2.05, 2.05, 2.14, 2.14, 2.19]}, "guest_off_its_site_Å": 0.05, "largest_move_of_a_host_atom_Å": 0.21, "the_cell's_moment_μB": 1, "moment_on_the_guest_μB": 0.0, "highest_filled_orbital": {"eV": 3.96, "percent_on_the_guest": 0}, "lowest_empty_orbital": {"eV": 5.06, "percent_on_the_guest": 1}}}}, "DD-RSH-CAM": {"moments_and_shares": "Hirshfeld's and Voronoi's, in our DFT code", "nearest_atoms_of_the_replaced_atom_Å": {"O": [2.08, 2.08, 2.08, 2.25, 2.26, 2.26]}, "by_charge": {"+3": {"is_settled": false, "nearest_atoms_Å": {"O": [2.03, 2.03, 2.04, 2.15, 2.16, 2.17]}, "guest_off_its_site_Å": 0.06, "largest_move_of_a_host_atom_Å": 0.16, "the_cell's_moment_μB": 0, "highest_filled_orbital": {"eV": -0.07, "percent_on_the_guest": 0}, "lowest_empty_orbital": {"eV": 6.04, "percent_on_the_guest": 0}}, "+2": {"is_settled": false, "nearest_atoms_Å": {"O": [2.02, 2.04, 2.05, 2.12, 2.12, 2.17]}, "guest_off_its_site_Å": 0.04, "largest_move_of_a_host_atom_Å": 0.21, "the_cell's_moment_μB": 1, "moment_on_the_guest_μB": 0.0, "highest_filled_orbital": {"eV": 3.92, "percent_on_the_guest": 0}, "lowest_empty_orbital": {"eV": 6.15, "percent_on_the_guest": 1}}}}}, "structure": {"host": {"relaxed_in": "r²SCAN", "relaxed_by": "our DFT code", "cell": {"a": 5.138, "c": 13.884}, "sites": [["Li", "6a", 0, 0, 0], ["Nb", "6a", 0, 0, 0.2181], ["O", "18b", 0.0448, 0.3435, 0.2812]], "starting_structure": "a measured one from the Crystallography Open Database"}, "defect_in_r²SCAN": {"supercell_vectors_Å": [[-5.138, -8.899, 0.0], [-10.275, 0.0, 0.0], [-5.138, -2.966, -9.256]], "the_16_nearest_atoms_from_the_guest_by_charge_Å": {"+3": [["O", 1.92, 0.05, -0.66], ["O", -1.01, 1.64, -0.66], ["O", -0.93, -1.69, -0.65], ["O", 0.91, 1.22, 1.57], ["O", 0.6, -1.4, 1.57], ["O", -1.52, 0.18, 1.57], ["Nb", 0.0, 0.0, 3.18], ["Nb", -0.06, -3.12, 0.8], ["Nb", -2.68, 1.6, 0.8], ["Nb", 2.73, 1.52, 0.8], ["O", 1.56, -2.82, -0.61], ["O", 1.65, 2.77, -0.6], ["O", -3.24, 0.05, -0.61], ["O", 0.66, 1.53, -2.89], ["O", 0.98, -1.34, -2.89], ["O", -1.66, -0.19, -2.9]], "+2, not settled": [["O", 1.89, 0.08, -0.7], ["O", -0.96, -1.67, -0.69], ["O", -1.02, 1.63, -0.69], ["O", 0.57, -1.37, 1.56], ["O", 0.88, 1.24, 1.53], ["O", -1.55, 0.19, 1.54], ["Nb", -0.01, 0.0, 3.12], ["O", 1.53, -2.75, -0.63], ["Nb", -0.06, -3.14, 0.71], ["Nb", 2.73, 1.53, 0.75], ["Nb", -2.69, 1.62, 0.76], ["O", 1.62, 2.8, -0.63], ["O", -3.26, 0.06, -0.65], ["O", 0.96, -1.32, -2.94], ["O", 0.65, 1.54, -2.93], ["O", -1.68, -0.18, -2.95]]}}}, "notes": {"on all the methods": ["Charges from +3 to +1 were calculated, in a supercell of 80 atoms whose images lie 10.3 Å apart. There, at one mean-value k-point, away from Γ, VASP relaxed 20 defect structures with PBEsol, and then, with r²SCAN, the best at each charge that the defect held. A relaxation stops, often at its first step in the second functional, once it is predicted to gain under 4 meV more in the first or 8 meV in the second (16 after its first step), and that gain is counted. One that runs out of steps may have up to 50 meV left. The size correction (after Kumagai and Oba) uses a static permittivity of 24 to 40 by axis. Of the structures in PBEsol, 8 began from random distortions, at charges of +3 and +2. Where PBEsol left other forms near the best there, the lowest few were relaxed in r²SCAN too. That stage found no clearly lower state that is counted.", "Only the nearest neighbours are listed, so longer bonds may be left out.", "Every value leaves out spin–orbit coupling, which in r²SCAN narrows the host's gap by 0.04 eV (1%).", "The host was relaxed with its symmetry kept. On a coarser k-mesh that both codes took, VASP's gap with the supercell's PAW files differs from our DFT code's in HSE06 by −0.108 eV (−2.2%), and in DD-RSH-CAM by −0.125 eV (−2.1%). The conduction-band bottom is set by our DFT code's gap, so depths below it from VASP's cells would change by as much against VASP's own.", "DD-RSH-CAM's share of exact exchange comes from the electronic permittivity in r²SCAN, and wasn't made self-consistent. Fitted to the screening in the random-phase approximation on r²SCAN's bands, its inverse range is 1.40 Å⁻¹.", "The search can still miss a lower structure. In 91 settled defects of a random sample, twelve further random starting structures at each charge that they held lowered the least energy at some Fermi level by over 0.1 eV in 11, in r²SCAN's first supercell. The median of those falls was 0.4 eV (17% of the gap), and the largest 1.9 eV. Counting unstable charges too, 27 of 424 states fell by over 0.1 eV. This record's values include no such further random structures.", "To scale any error here, 0.1 eV is 2% of this crystal's gap in HSE06. The tests and other runs of ours that the methods' notes cite mostly used earlier builds of the programs."], "on r²SCAN": ["Aligned by the mean electrostatic potential, HSE06's valence-band top lies 0.71 eV below r²SCAN's, and its conduction-band bottom 0.38 eV above r²SCAN's, whose gap is 3.94 eV with the supercell's settings. Unless it is said below, a deep level stays put while those edges move, so its depth changes by that edge's shift.", "With r²SCAN, VASP also relaxed the states that are stable or nearly so in a larger supercell, of 190 atoms whose images lie 13.7 Å apart, and corrected them likewise. That changed their energies by +0.09 eV at +3, +0.14 eV at +2 and +0.08 eV at +2 with the electron trapped. The results include those changes, while the structures are the first cell's. Any other charge takes the change of the nearest one that was repeated without a trapped carrier. Counting from the valence-band top, the first cell alone gave (+3/+2) at 4.25 eV; (+2/+1) not settled; (+1/0) not settled. Not all of that is settled.", "It isn't known whether the defect can turn negative.", "At a charge of +3, it has 6 O at 2.03 to 2.20 Å, where Li had 6 O at 2.05 to 2.24 Å. At a charge of +2 the defect has the localised electron. 31% of its orbital is on one Nb, with 54% in all on five more Nb, up to 5.4 Å away. The first Nb's 6 bonds to O, of 1.92 to 2.09 Å, change by between −0.05 and +0.07 Å.", "The following capture's numbers are only for information, and aren't settled, since the energy of one of its two charges isn't. At a charge of +2 the defect can capture a hole from the valence-band top, which frees 4.25 eV. The atoms then move, by 1.5 amu^½ Å in mass-weighted distance, and give 0.75 eV to phonons, so the emission peaks at 3.49 eV. That relaxation includes its change of +0.19 eV from the first supercell to the larger one in r²SCAN. Of the first supercell's 0.56 eV, 0.37 eV is the correction for the cell's size, mostly for the ions' polarisation beyond it. The motion and its forces are only those within the cell. By the forces that set off that motion, the phonons' mean energy is 69 meV, and so the Huang–Rhys factor is 11. That makes the band 0.54 eV wide at half its height in the cold, and 0.58 eV at 300 K. The two states' parabolas cross 4.1 eV up, which is the classical barrier to capture without light. Any error in HSE06's gap passes into these energies.", "Where Zr has a partly filled d or f shell, its levels are less sure, since r²SCAN misplaces such a shell.", "At a charge of +2 the electron is loosely trapped. In our tests such ones came out up to 1.1 eV deeper than in HSE06, so that charge's energy and levels aren't settled. Whether a charge more negative than +2 is stable isn't known, since that turns on an energy that this method can't give.", "These numbers aren't settled, and are only for information. With the Fermi level at the valence-band top, the formation energy came out at −6.67 eV at a charge of +2, −1.69 eV or less at +1 and 3.32 eV or less at 0. A bound isn't a run's energy, but that of the next charge with a weakly bound carrier added. A localised carrier's energy is from an orbital of the distorted cell without it, and moves with its band edge from r²SCAN to HSE06. Counted from the valence-band top, the runs put the level (+3/+2) at 4.25 eV.", "O₂ is taken as no richer than at 1000 K and 1 bar, and all else is at 0 K. With the Fermi level less than 3.64 eV above the valence-band top its energy is below zero, so it would form until it had pushed the Fermi level back.", "In such a compound of Nb, HSE06's gap may be too wide as well as too narrow, and the levels' depths err with it. The edges' error also passes into the formation energies of charged states, and of those with a shallow or localised carrier.", "The chemical potentials rest on energies at 0 K in r²SCAN, by our DFT code, of the elements, the host and any competing phases, each relaxed within its symmetry and searched for lower magnetic states in small cells. Those phases were picked from lists of known and predicted crystals by earlier calculations and learned potentials' estimates, so one may have been missed. Unmeasured cells that seem to be only the host with a little of the guest weren't counted."], "on HSE06": ["Our DFT code then relaxed the perfect cell and three of the defect's structures in HSE06, on the same lattice. The perfect cell's atoms moved by up to 0.06 Å, which gained 0.96 eV, and the defect's structures were given the same moves beforehand. The valence-band top and the gap of 5.13 eV are HSE06's by our DFT code for the crystal's own cell, whose atoms were relaxed likewise, but on a k-mesh and with its symmetry kept. That widened the gap by 0.10 eV.", "At each structure's end our DFT code searched for a lower electronic state, with the net spin free. The atoms were held in that search, so it can miss a state that is lower only once they have moved. For the states that count it found none more than 0.03 eV lower.", "With r²SCAN, VASP also relaxed the states that are stable or nearly so in a larger supercell, of 190 atoms whose images lie 13.7 Å apart, and corrected them likewise. That changed their energies by +0.09 eV at +3 and +0.08 eV at +2. HSE06 wasn't run in that cell, and its energies at those charges are given the same changes. Any other charge takes the change of the nearest one that was repeated without a trapped carrier. Where its own electron is spread and not trapped, that state takes the change of the one without it.", "As the Fermi level rises through the gap, the defect's charge seems to go from +3 to +2, then +1, then 0. (+3/+2) lies 4.37 eV above the valence-band top and 0.76 eV below the conduction-band bottom. (+2/+1) isn't settled: at a charge of +1, a further electron may well be held like the one before it, but this method can't show by how much. (+1/0) isn't settled: at a charge of +1, a further electron may well be held like the one before it, but this method can't show by how much. It isn't known whether the defect can turn negative.", "Counting from the valence-band top, the study from r²SCAN's energies, in HSE06's gap of 5.03 eV on r²SCAN's structure, has (+3/+2) at 4.25 eV; (+2/+1) not settled; (+1/0) not settled. That study's energy at a charge of +2 isn't plain r²SCAN's, whose self-interaction tends to spread a carrier. The trapped electron's energy is taken from its orbital, as calculated in the same structure without that carrier. Not all of that study's levels are settled.", "At a charge of +3, it has 6 O at 2.03 to 2.18 Å, where Li had 6 O at 2.09 to 2.26 Å. At a charge of +2, with one unpaired electron and 52% of the atoms' spin on one Nb, it has 6 O at 2.03 to 2.19 Å, where Li had 6 O at 2.09 to 2.26 Å.", "The defect's own relaxation in HSE06 gained 0.12 eV at +3 and 0.13 eV at +2. With self-interaction taken out, the study in r²SCAN traps an electron 0.78 eV from the conduction-band bottom, at a charge of +2. Methods can differ by half an eV or more on such a carrier, even on one structure.", "At a charge of +2 the defect can capture a hole from the valence-band top, which frees 4.37 eV. The atoms then move, by 1.5 amu^½ Å in mass-weighted distance, and give 0.58 eV to phonons, so the emission peaks at 3.79 eV. Of that relaxation, 0.21 eV is the correction for the cell's size, mostly for the ions' polarisation beyond it. The motion and its forces are only those within the cell. By the forces that set off that motion, the phonons' mean energy is 87 meV, and so the Huang–Rhys factor is 6.8. That makes the band 0.53 eV wide at half its height in the cold, and 0.55 eV at 300 K. The two states' parabolas cross 6.1 eV up, which is the classical barrier to capture without light. Any error in HSE06's gap passes into these energies. Stiff modes rule the phonons' mean energy, so the Huang–Rhys factor is a lower bound. This isn't the light of a transition within Zr's own d or f shells, which wasn't calculated. This hybrid's light, as it's calculated here, wasn't checked against measurement.", "Where Zr has a partly filled d or f shell, its levels are less sure, since its starting structures and spins come from semilocal functionals, and a hybrid too can misplace such a shell.", "In such a compound of Nb, HSE06's gap may be too wide as well as too narrow, and the levels' depths err with it."], "on DD-RSH-CAM": ["Our DFT code then relaxed the perfect cell and three of the defect's structures in DD-RSH-CAM, on the same lattice. The perfect cell's atoms moved by up to 0.08 Å, which gained 1.75 eV, and the defect's structures were given the same moves beforehand. The valence-band top and the gap of 6.19 eV are DD-RSH-CAM's by our DFT code for the crystal's own cell, whose atoms were relaxed likewise, but on a k-mesh and with its symmetry kept. That widened the gap by 0.16 eV. DD-RSH-CAM's share of exact exchange falls from 100% at short range to 20% at long range, which is the inverse of the crystal's electronic permittivity, and is half way between at 0.3 Å. Where a band edge is made of d levels whose shell isn't full, DD-RSH-CAM's gap can be far too wide: by 1 to 3 eV in the monoxides from MnO to NiO (Liu et al., 2020, J. Phys.: Condens. Matter 32, 015502). In our tests it is 0.7 eV too wide in TiO₂, whose shell is empty, and in LiCoO₂, whose cobalt has no moment, it is 6.5 eV where HSE06 gives 4.2.", "At each structure's end our DFT code searched for a lower electronic state, with the net spin free. The atoms were held in that search, so it can miss a state that is lower only once they have moved. For the states that count it found none more than 0.03 eV lower.", "With r²SCAN, VASP also relaxed the states that are stable or nearly so in a larger supercell, of 190 atoms whose images lie 13.7 Å apart, and corrected them likewise. That changed their energies by +0.09 eV at +3 and +0.08 eV at +2. DD-RSH-CAM wasn't run in that cell, and its energies at those charges are given the same changes. Any other charge takes the change of the nearest one that was repeated without a trapped carrier. Where its own electron is spread and not trapped, that state takes the change of the one without it.", "As the Fermi level rises through the gap, the defect's charge seems to go from +3 to +2, then +1, then 0. (+3/+2) lies 5.01 eV above the valence-band top and 1.18 eV below the conduction-band bottom. (+2/+1) isn't settled: at a charge of +1, a further electron may well be held like the one before it, but this method can't show by how much. (+1/0) isn't settled: at a charge of +1, a further electron may well be held like the one before it, but this method can't show by how much. It isn't known whether the defect can turn negative.", "Counting from the valence-band top, the study from r²SCAN's energies, in HSE06's gap of 5.0 eV, has (+3/+2) at 4.25 eV; (+2/+1) not settled; (+1/0) not settled. That puts (+3/+2) 0.78 eV below HSE06's conduction-band bottom. That study's energy at a charge of +2 isn't plain r²SCAN's, whose self-interaction tends to spread a carrier. The trapped electron's energy is taken from its orbital, as calculated in the same structure without that carrier. Not all of that study's levels are settled.", "At a charge of +3, it has 6 O at 2.03 to 2.17 Å, where Li had 6 O at 2.10 to 2.27 Å. At a charge of +2, with one unpaired electron and 68% of the atoms' spin on one Nb, it has 6 O at 2.02 to 2.17 Å, where Li had 6 O at 2.10 to 2.27 Å.", "The defect's own relaxation in DD-RSH-CAM gained 0.23 eV at +3 and 0.41 eV at +2. With self-interaction taken out, the study in r²SCAN traps an electron 0.78 eV from the conduction-band bottom, at a charge of +2. Methods can differ by half an eV or more on such a carrier, even on one structure.", "At a charge of +2 the defect can capture a hole from the valence-band top, which frees 5.01 eV. The atoms then move, by 1.6 amu^½ Å in mass-weighted distance, and give 0.80 eV to phonons, so the emission peaks at 4.21 eV. Of that relaxation, 0.20 eV is the correction for the cell's size, mostly for the ions' polarisation beyond it. The motion and its forces are only those within the cell. By the forces that set off that motion, the phonons' mean energy is 96 meV, and so the Huang–Rhys factor is 8.3. That makes the band 0.65 eV wide at half its height in the cold, and 0.67 eV at 300 K. The two states' parabolas cross 5.5 eV up, which is the classical barrier to capture without light. Any error in DD-RSH-CAM's gap passes into these energies. Stiff modes rule the phonons' mean energy, so the Huang–Rhys factor is a lower bound. This isn't the light of a transition within Zr's own d or f shells, which wasn't calculated. This hybrid's light, as it's calculated here, wasn't checked against measurement.", "Where Zr has a partly filled d or f shell, its levels are less sure, since its starting structures and spins come from semilocal functionals, and a hybrid too can misplace such a shell."]}, "run_times": ["HSE06 single point, with a search for lower states, in our DFT code, 2 runs (80 atoms): 178 to 359 s each on 8 vCPUs (AMD EPYC).", "HSE06 relaxation, with a search for lower states, in our DFT code, 4 runs (80 atoms): 281 to 1,831 s each on 8 vCPUs (AMD EPYC, Intel Xeon).", "HSE06 band edges of the host in our DFT code (10 atoms): 14 s on 16 vCPUs (AMD EPYC).", "HSE06 relaxation of the host's own cell in our DFT code (10 atoms): 31 s on 8 vCPUs (AMD EPYC).", "HSE06 band edges of the host in our DFT code (10 atoms): 104 s on 8 vCPUs (Intel Xeon).", "DD-RSH-CAM single point, with a search for lower states, in our DFT code, 2 runs (80 atoms): 268 to 384 s each on 8 vCPUs (AMD EPYC, Intel Xeon).", "DD-RSH-CAM relaxation, with a search for lower states, in our DFT code, 4 runs (80 atoms): 386 to 4,109 s each on 8 vCPUs (AMD EPYC, Intel Xeon).", "DD-RSH-CAM band edges of the host in our DFT code (10 atoms): 30 s on 16 vCPUs (AMD EPYC).", "DD-RSH-CAM relaxation of the host's own cell in our DFT code (10 atoms): 57 s on 8 vCPUs (AMD EPYC).", "DD-RSH-CAM band edges of the host in our DFT code (10 atoms): 84 s on 8 vCPUs (Intel Xeon).", "HSE06 single point of a reference in our DFT code, 2 runs (1 to 2 atoms): 10 to 41 s each on 8 vCPUs (AMD EPYC).", "r²SCAN single point, with a search for lower states, in our DFT code, 3 runs (80 atoms): 29 to 88 s each on 8 vCPUs (AMD EPYC, Intel Xeon).", "r²SCAN single point of a reference in our DFT code, 2 runs (1 to 2 atoms): 3 to 8 s each on 8 vCPUs (AMD EPYC)."]}